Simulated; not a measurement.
{"material": "amorphous Al₆₃Si₂₈Y₉ oxide", "family": "silicate, aluminate and oxynitride glasses", "design": {"Al": 63, "Mg": 0, "Sr": 0, "La": 0, "Y": 9, "Sc": 0, "Ta": 0, "Ti": 0, "nitrogen": 0}, "nominal_atomic_percent": {"Al": 23.86, "Si": 10.61, "Y": 3.41, "O": 62.12}, "method": "A learned potential (a NEP fitted to r²SCAN) cooled 16 melts of about 401 atoms from 3498 K at 7 K/ps in LAMMPS. Anions were kept from pairing in the melts, and any percentage of N in the name is of the anions. The densities and neighbours are the potential's, at 300 K, over the 16 that stayed amorphous. The mean coordination counts the anions around a cation, which lie within 2.4 Å of Al, 2.1 Å of Si and 3 Å of Y. The neighbours are counted in the same way. The rest are means over small cells, which the potential quenched faster. r²SCAN in the DFT code relaxed the atoms without spin, in a cell whose volume the potential had set, and HSE06 was run on the result. A gap lies between a cell's highest filled and lowest empty levels at Γ, so tail and defect states count. The formation energy is from the elements' crystals and O₂ and N₂ molecules, with no correction. The quench is many orders of magnitude faster than any real melt's, and the glass has no hydrogen or pores, so a deposited film may be denser or lighter. This composition may crystallise or unmix when it is really melted.", "check_against_measurements": {"summary": "This method's density was compared with 56 measurements on bulk silicate, aluminate and oxynitride glasses, of which 23 were new after the potential's last refit. It was 4% low on average and 11% low at worst, in the only glass with Ta, and a change between two glasses was off by 3.7% (root mean square). Only one glass had Ti, and every one with nitrogen also had Mg, Sr, Sc, Y or La. The number density is the same quantity over the known mean mass, so it has the same errors. No deposited film was compared, and nor was any gap, formation energy or coordination number.", "properties": {"density": {"bar": "met", "least_change_taken_as_resolved": "8%"}, "number density": {"bar": "met", "least_change_taken_as_resolved": "8%"}}}, "density_g_per_cm3": {"mean": 2.953, "standard_error": 0.012}, "atoms_per_nm3": {"mean": 79.465, "standard_error": 0.292}, "mean_coordination": {"mean": 4.485, "standard_error": 0.01}, "formation_energy_ev_per_atom": {"mean": -3.125, "standard_error": 0.006}, "r2scan_gap_ev": {"mean": 4.354, "standard_error": 0.122}, "hse06_gap_ev": {"mean": 5.453, "standard_error": 0.124}, "each_glass_density_g_per_cm3": [2.986, 2.988, 2.968, 2.964, 2.852, 2.95, 2.972, 2.908, 2.936, 2.857, 3.025, 3.02, 2.925, 2.981, 2.971, 2.95], "neighbours": {"Al": {"O": {"number": 4.386, "distance_angstrom": 1.818}}, "Si": {"O": {"number": 4.003, "distance_angstrom": 1.632}}, "Y": {"O": {"number": 6.693, "distance_angstrom": 2.392}}}, "small_cells": {"asked": 6, "relaxed": 6, "with_hse06": 6, "whose_relaxation_ended_early": 0, "with_crystalline_order": 0}, "run_times": ["a learned potential's quench at 7 K/ps in LAMMPS, 4 melts to a run, 4 runs (399 to 401 atoms): 4,244 to 5,227 s each on 4 vCPUs (AMD EPYC).", "a learned potential's quench of 6 small cells in LAMMPS (79 atoms): 235 s on 4 vCPUs (AMD EPYC).", "r²SCAN relaxation, 6 runs (79 to 82 atoms): 13 to 37 s each on 16 vCPUs (AMD EPYC, Intel Xeon).", "r²SCAN single point, 6 runs (79 to 82 atoms): 8 to 15 s each on 16 vCPUs (AMD EPYC, Intel Xeon).", "HSE06 single point, 6 runs (79 to 82 atoms): 13 to 24 s each on 16 vCPUs (AMD EPYC, Intel Xeon)."]}